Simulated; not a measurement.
{"formula": "K2SrSnTe4", "space_group": "I-42m", "property": "Mössbauer parameters", "of": {"nucleus": "119Sn"}, "method": {"name": "r²SCAN+rVV10", "program": "dft", "known_error": "In our tests its isomer shifts missed 27 measured ones by 0.12 mm/s on average, and its splittings were typically a quarter off, and too large for tin(II)."}, "notes": ["The parameters are for atoms at rest. Velocities are for the γ ray of 23.87 keV. The splitting has the sign of eQVzz, for the excited level's tabulated quadrupole moment Q of −132 mb (Stone, IAEA, INDC(NDS)-0833, 2021).", "The isomer shift is against CaSnO₃ or SnO₂, from the density at the nucleus by a straight line that is fitted to the measured shifts of 27 sites. How well it ranks similar crystals hasn't been tested.", "Spin–orbit coupling is left out, which can move the gradients at and beside Sn and Te. In our tests it moved some heavy elements' by next to nothing, and Bi's in Bi₂Se₃ by over half.", "The remaining notes are on the crystal's structure and ground state.", "Without spin–orbit coupling, a narrow gap in r²SCAN+rVV10 of a compound of Sb, Te, Hg or Tl can be too wide as well as too narrow."], "structure": {"cell": {"a": 8.447, "c": 8.022}, "sites": [["K", "4c", 0, 0.5, 0], ["Sr", "2a", 0, 0, 0], ["Sn", "2b", 0, 0, 0.5], ["Te", "8i", 0.1886, 0.1886, 0.2961]], "relaxed_in": "r²SCAN+rVV10", "starting_structure": "a calculated one, made by putting other elements into a structure from the Materials Project or the Crystallography Open Database and relaxing it with the learned potential PET-OMat"}, "values": {"sites": {"Sn": {"isomer_shift_mm_per_s": 1.78, "quadrupole_splitting_mm_per_s": 0.02, "Vzz_1e21_V_per_m2": -0.2, "asymmetry": 0, "Vzz_axis": "along c"}}}, "ground_state": {"method": "r²SCAN+rVV10", "program": "dft", "energy_above_hull_meV_per_atom": 25, "magnetic_order": "none"}, "notes_on_the_results": {"notes": ["By Löwdin's projections, Sn's valence shell holds 1.35 s and 2.30 p electrons, of which the p orbital along the axis of Vzz holds 0.76 electrons, and the two across it 0.77 each on average. These counts move charge from anions to cations, so they compare only between sites with like neighbours, and to about 0.03 electron. In our tests an imbalance of under 0.2 electron followed the gradient poorly. In a few test crystals an s electron was worth about +3.6 mm/s of shift, and a p electron −0.4."]}, "run_times": {"this_property": ["r²SCAN+rVV10 single point with electric field gradients (8 atoms, 192 k-points): 40 s on 4 vCPUs (Intel Xeon).", "r²SCAN+rVV10 single point (8 atoms, 192 k-points): 49 s on 4 vCPUs (Intel Xeon).", "Together these used 5.9 vCPU-minutes."]}}